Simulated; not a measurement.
{"formula": "C14H10Br2Cu2N4", "space_group": "C2/c", "property": "point defect", "of": {"defect": "P on N's site", "site": ["N", "8f", 0.0735, 0.268, 0.0862]}, "method": {"name": "r²SCAN+rVV10 supercell at one k-point, searched from several starting structures in PBEsol, corrected for its size, and set against HSE06's band edges", "program": "VASP 6.6.1, with our DFT code for the band edges and the permittivity, and pydefect 0.10.1 for the correction"}, "notes": ["Charges from +2 to −2 were calculated, in a supercell of 128 atoms whose images lie 10.6 Å apart. There, at one mean-value k-point, away from Γ, VASP relaxed 16 defect structures with PBEsol, and then, with r²SCAN+rVV10, the best at each charge that the defect held. A relaxation stops, often at its first step in the second functional, once it is predicted to gain under 4 meV more in the first or 8 meV in the second, and that gain is counted. One that runs out of steps may have up to 50 meV left. The size correction (after Kumagai and Oba) uses a static permittivity of 3.6 to 6.6 by axis. Of two sites it is on the one that is lowest at a charge of 0, by 0.01 eV in PBEsol. Its other charges were started only there, and on another site its levels may differ.", "An electron that might trap itself beside it wasn't sought. Only the nearest neighbours are listed, so longer bonds may be left out.", "The remaining notes are on the crystal's structure and ground state.", "r²SCAN binds monovalent Cu in halides too weakly against divalent Cu and the metal, by 0.3 to 0.5 eV for each Cu atom in our tests against measurement. So it makes the real CuCl, CuBr and CuI unstable, and halides with less Cu too stable.", "r²SCAN+rVV10 puts Cu's and Ag's filled d levels too high, so such a compound's gap is typically 0.6 to 1.1 eV too narrow, and can close."], "caution": "Some of these results are doubtful; see the notes after them.", "structure": {"cell": {"a": 10.616, "b": 16.894, "c": 9.164, "beta": 112.8}, "sites": [["Cu", "8f", 0.02, 0.1578, 0.1233], ["C", "8f", 0.0017, 0.0735, 0.8263], ["C", "8f", 0.0206, 0.2098, 0.8331], ["C", "8f", 0.0727, 0.2777, 0.9394], ["C", "8f", 0.1266, 0.3252, 0.1937], ["C", "8f", 0.1272, 0.3452, 0.8986], ["C", "8f", 0.1727, 0.3963, 0.1576], ["C", "8f", 0.1733, 0.4062, 0.0072], ["N", "8f", 0.0194, 0.1408, 0.9076], ["N", "8f", 0.0735, 0.268, 0.0862], ["H", "8f", -0.0045, 0.0185, 0.884], ["H", "8f", 0.1308, 0.3131, 0.3117], ["H", "8f", 0.1349, 0.3496, 0.7846], ["H", "8f", 0.2095, 0.4423, 0.2465], ["H", "8f", 0.2132, 0.4601, 0.9774], ["Br", "8f", 0.1952, 0.1108, 0.3757]], "relaxed_in": "r²SCAN+rVV10", "starting_structure": "a measured one from the Crystallography Open Database"}, "values": {"stable_charges": null, "transition_levels": null, "formation_energy_with_fermi_level_at_valence_band_top_eV": null, "formation_energy_with_fermi_level_in_mid_gap_eV": null}, "ground_state": {"method": "r²SCAN+rVV10", "program": "our DFT code", "energy_above_hull_meV_per_atom": 246, "magnetic_order": "none"}, "notes_on_the_results": {"notes": ["The band edges are HSE06's, by our DFT code, 1.7 eV apart. Aligned by the mean electrostatic potential, HSE06's valence-band top lies 0.71 eV below r²SCAN+rVV10's, and its conduction-band bottom 0.24 eV above r²SCAN+rVV10's, whose gap is 0.77 eV with the supercell's settings. Unless it is said below, a deep level stays put while those edges move, so its depth changes by that edge's shift.", "The defect's levels aren't settled, since at a charge of +2 a run didn't finish or didn't settle.", "The study goes on without counting those runs of the defect, so none of the numbers below is settled. That leaves no calculated state at a charge of +2, though one there may be stable. It may lie far lower, so any formation energy below may be far too high, and any charge beyond those that were calculated is a guess. The states that are counted give no level in the gap.", "At a charge of 0, it has 2 C at 1.72 to 1.75 Å, where N had 2 C at 1.35 Å, and lies 0.5 Å off the site, and 2 H atoms have moved 0.9 to 1.2 Å off their sites.", "Formation energy, not settled: 2.17 eV with the Fermi level in mid-gap (2.17 eV at the valence-band top and 2.17 eV at the conduction-band bottom), with chemical potentials, counted from the elements at 0 K, of −1.43 eV for P and −0.08 eV for N, in equilibrium with elemental C, solid C₃H₆N₆ and solid P₃N₉H₁₂ from the Materials Project. By these energies the crystal can't form from Br₂, H₂ and N₂ at 1000 K and 1 bar (−1.08 eV for Br, −0.71 eV for H and −1.03 eV for N), so, of the growths that its competing phases allow, the one that needs the least of those gases is taken, whether or not it is the best. These energies put the crystal 246 meV per atom above its competing phases of other formulas, so it is taken as level with them, which narrows the chemical potentials' range or fixes them.", "At a charge of +2 at least one starting structure didn't settle, or rearranged the whole cell, and is left out."], "on_the_method": {"known_error": "This sort of defect wasn't checked systematically, but donors' levels deeper than 0.1 eV were 0.4 eV from measured ones on average, and anion vacancies' 0.6 eV; formation energies were 0.5 eV off for Schottky and Frenkel pairs, nearly all in halides, and a like calculation of neutral oxygen vacancies was 0.8 eV off."}}, "run_times": {"this_property": ["Our DFT code, r²SCAN single point, 2 runs (64 atoms): 14 s (18 k-points) and 19 s (60 k-points) on 16 vCPUs (AMD EPYC).", "Our DFT code, r²SCAN single point with band energies, 3 runs (64 atoms): from 16 s (36 k-points, bands at 6 k-points) to 35 s (36 k-points, bands at 72 k-points) on 16 vCPUs, summing to 73 s.", "Our DFT code, HSE06 single point with band energies (64 atoms, 18 k-points, bands at 1 k-point): 6.3 min on 32 vCPUs (Intel Xeon).", "Our DFT code, r²SCAN DFPT Γ-point phonons, permittivity and Born charges with their ground state (64 atoms, 60 k-points, further k-points of its own for the field's response): 34 min on 16 vCPUs (Intel Xeon).", "pydefect, finite-size charge corrections, 10 runs: 2 to 4 s each on 4 vCPUs (AMD EPYC), summing to 27 s.", "Its runs, timed or not, include those on the perfect crystal, and any on an element, but not those behind its hull of competing phases."]}}